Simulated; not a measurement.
{"formula": "V5PdPt4", "space_group": "P4/mmm", "property": "magnetocrystalline anisotropy and orbital moments", "method": {"name": "r²SCAN with spin–orbit coupling, in the projected form, by second variation, summed by tetrahedra", "program": "dft", "known_error": "On 20 ferromagnetic metals in our tests, given their measured structures and orders, it had the measured easy direction for 16 and the anisotropy constant within a factor of two for 10, but another order can reverse its sign. r²SCAN has no unique form for spins that can tilt. On 60 random magnets with small cells, in the DFT code but with smearing, older PAW data and coarser k-meshes, the spin–orbit part in its multicollinear form, which we trust less, differed from the projected form's by a median of 21%, and had the other sign for 6. In the projected form, second variation came within 10% of self-consistent runs for 56 of the 58 of those that had both."}, "notes": ["In the calculated order, spins are opposed in all of the V1–V1 pairs at 2.71 Å and in all of the V2–V2 pairs at 2.71 Å. An element's sites are numbered as they come in the structure. The real crystal's pattern can be another.", "With so heavy an element, second variation can be a third off a self-consistent result.", "The anisotropy is for 0 K, and includes the dipolar energy. We haven't tested the orbital moments against measurements.", "The remaining notes are on the crystal's structure and ground state.", "r²SCAN can give a metal moments that are too large, or that the real one lacks, and can choose the wrong order."], "values": {"anisotropy_constant_MJ_per_m3": -1.67, "anisotropy_energy_meV_per_magnetic_atom": -0.3, "easy_plane_at_right_angles_to": "c", "direction_is_clear_of_the_k_point_error": true, "orbital_moments_μB": {"spins along c": {"V1": -0.002, "V2": -0.003, "V3": -0.008}, "spins along a": {"V1": 0.009, "V2": 0.008, "V3": 0.0}}}, "structure": {"cell": {"a": 2.706, "c": 19.398}, "sites": [["V", "1a", 0, 0, 0], ["V", "2g", 0, 0, 0.1998], ["V", "2g", 0, 0, 0.3996], ["Pd", "1d", 0.5, 0.5, 0.5], ["Pt", "2h", 0.5, 0.5, 0.0999], ["Pt", "2h", 0.5, 0.5, 0.2999]], "relaxed_in": "r²SCAN", "starting_structure": "a calculated one from the Alexandria database"}, "ground_state": {"method": "r²SCAN", "program": "dft", "energy_above_hull_meV_per_atom": 52, "magnetic_order": "antiferromagnetic"}, "notes_on_the_results": {"notes": ["Spin–orbit coupling is added to the collinear state by second variation. In r²SCAN the spin moments within atomic spheres are V1 ±1.11, V2 ±1.14, V3 ±1.24 μB.", "The spins lie in the plane at right angles to c. Along c they cost 0.296 meV per magnetic atom more, so K = −1.67 MJ/m³, to within about 0.09 from the k-points and how they are summed.", "In meV per magnetic atom, the energy along a less that along c is made of −0.317 from spin–orbit coupling in second variation with smearing, +0.011 from removing the smearing and +0.010 from the dipolar fields between the atoms (without a sample's shape). Half the change in each element's spin–orbit energy is V +0.059, Pd −0.007, Pt −0.390. That splits what two elements cause together equally between them, and would add up to the first part if second order were exact.", "Orbital moments are means over a site's atoms, projected on orthogonalised (Löwdin) atomic orbitals, in second variation, and positive where parallel to the atom's spin.", "The dipolar part is summed over the spin density of the run without spin–orbit coupling. It leaves out each atom's field on itself, taking an atom to be all the points that lie nearest to it.", "In its projected form, r²SCAN sees the spin density only along the direction that is being tested, so a tilt of the spins away from that direction has no exchange field.", "The finest k-mesh has 1,296 points. The directions' energies are summed on it by tetrahedra, which have no smearing but converge more slowly with the k-mesh. The density, the spin and orbital moments and the elements' shares have a Gaussian smearing of 0.1 eV. The PAW data and the cutoff, of 627 eV, are the defaults of the DFT code."]}, "run_times": {"this_property": ["r²SCAN single point (20 atoms, 162 k-points, spin-polarised): 2.0 min on 8 vCPUs (Intel Xeon).", "NumPy and SciPy, dipolar sum over the spin density: 14 s on 8 vCPUs (Intel Xeon).", "r²SCAN single point with force-theorem magnetic anisotropy, continued from the converged state, 2 runs (20 atoms, 162 k-points, spin-polarised): 2.4 min and 10 min (1,296-point k-mesh for the non-self-consistent bands) on 8 vCPUs (Intel Xeon).", "Together these used 1.9 vCPU-hours."]}}